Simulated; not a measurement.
{"property": "core-level binding energies and their shifts (XPS)", "surface": "β-Si₃N₄(0001) with 6.0 NH₂ and 6.0 NH per nm²", "species": "What this step leaves on the surface.", "step": "First ligand exchange, on β-Si₃N₄(0001) with 6.0 NH₂ and 6.0 NH per nm²: Ta(NtBu)(NEt₂)₃ binds at N–H and loses NEt₂ as HNEt₂", "equation": "N–H* + Ta(NtBu)(NEt₂)₃ → N–Ta(NtBu)(NEt₂)₂* + HNEt₂", "notation": "A star marks what is bound to the surface. NtBu is tert-butylimido and NEt₂ is diethylamido.", "molecules": ["Ta(NtBu)(NEt₂)₃, (tert-butylimido)tris(diethylamido)tantalum (TBTDET)", "HNEt₂, diethylamine"], "structure_from": "r²SCAN+rVV10 in our DFT code relaxed it, after a search with a learned potential. In that functional the step's energy is -0.75 eV, where a negative one is downhill. That doesn't show that the step occurs, and the product may have lower forms.", "series": ["Core levels after a step on several surfaces: Ta(NtBu)(NEt₂)₃ binds at X–H and loses NEt₂ as HNEt₂, changing the surface", "Core levels after a step on β-Si₃N₄(0001) with 6.0 NH₂ and 6.0 NH per nm²: M(NtBu)(NEt₂)₃ binds at N–H and loses NEt₂ as HNEt₂, changing the central atom M", "Core levels after a step on β-Si₃N₄(0001) with 6.0 NH₂ and 6.0 NH per nm²: Ta(NtBu)L₃ binds at N–H and loses L as HL, changing the ligand L"], "slab": "The slab was cut from the bulk crystal, with five atomic planes. Its lowest layers are held at the bulk's places, and their cut bonds are capped with H. Its top was annealed with the learned potential PET-MAD-S 1.6, and r²SCAN+rVV10 then chose among several forms. Here its cell has 45 Si, 72 N, 73 H, Ta and 12 C in all, on 1.50 nm², which makes 0.67 of the added species per nm². The crystal's own narrow channels run straight through the slab, to its held back.", "definition": "A binding energy is the energy that takes one electron out of that atom's core shell, with the other electrons relaxed and the nuclei held, as in the main line of an X-ray photoelectron spectrum (XPS). It counts from the clean face's vacuum level, with the substrate's own lines held where they are on the clean face, as spectra are aligned in practice. A measured spectrum counts from the sample's Fermi level, and so lies several eV lower, so it's the distances between the lines here, the substrate's included, that compare with one. A shift is this line less the other, so that a positive one is a higher binding energy. Its initial-state part is the change in the depth of the shell's Kohn–Sham level without a hole, and its final-state part is the rest, which is negative where the hole is better screened. Satellites, multiplets and vibrations are left out.", "method": "Plane-wave PAW DFT in VASP 6.6.1, in r²SCAN, HSE06 and PBEsol, all on that one structure, with a cutoff of 450 eV, real-space projectors, Gaussian smearing of 0.05 eV, the Γ point, and the Coulomb kernel cut off across the vacuum. The PAW files are Si_GW, N_GW, H, Ta_pv and C. Each energy is the difference of two self-consistent total energies, with and without the hole (ΔSCF). The hole is spherical and has no spin, and the rest of the core is frozen. The runs have no spin. The electron leaves the slab. Our own classical correction turns the thin slab, with a hole in every cell, into a thick solid with one hole. It treats the hole as a charge in a layered dielectric (after Komsa and Pasquarello, Phys. Rev. Lett. 110, 095505, 2013), whose permittivity is the slab's own answer to a field in r²SCAN. With a hole the bands' fillings are held, with few or no empty bands, so VASP's warnings of too few bands and of their order are expected. The energy is minimised until a step gains under 3 meV, or for at most 16 steps (twice, if those still gain over 30), in PBEsol from the ground state's orbitals, and then in each other functional from the last one's. That aims at the state which grows out of the ground state, though where the hole pulls an empty level down, electrons can drift into it. Charges are Bader's, from critic2, and count the hole's own. They're only a rough guide to a shift, since a hole makes its atom's basin swell, and the border between two atoms of one element moves easily. So a species' gain of Bader electrons overstates what the hole draws from the slab, most of all where its atom is bonded to the surface. A bond here is a distance within about 0.4 Å of the sum of two covalent radii.", "scale": "The calculation gives only differences, so each functional is made to match one measured line of each element, which no shift depends on: Ta 4f7/2 at 21.6 eV from the Fermi level in tantalum (as given by the X-Ray Data Booklet), with HSE06 made to match r²SCAN on TaCl5 gas instead; N 1s at 405.52 eV in NH3 gas (as given by Jana and Herbert, 2023); C 1s at 290.84 eV in CH4 gas (as given by Wang and Chong, 2025); Si 2p3/2 at 107.1 eV in SiH4 gas (our estimate from the 107.3 eV that Ozaki et al., 2016 give for Si 2p, which we take for the doublet's centre). ", "known_errors": "Our lab check was on OH, water and small molecules on oxides, half of them on TiO₂. r²SCAN missed 14 measured shifts between two lines of one element in one sample by 0.30 eV on average, or 11% of their mean size (HSE06 by 0.31 eV and PBEsol by 0.29 eV), and by 1.1 at most, and had the right sign in 14 of the 14 of 0.2 eV or more. It missed 4 distances between lines of unlike elements by 0.34 eV on average, or 0.16% (HSE06 by 0.26 eV and PBEsol by 0.53 eV), and by 0.5 at most. That met our own marks. It had no case like this one, with such a species on this sort of substrate, so these values' errors may be larger. A transition metal's own line in a compound is less sure: r²SCAN missed 6 measured shifts of Ti, Cr, Fe and Co between gases by 0.45 eV on average, or 18% (HSE06 by 0.30 eV). The scale of Ta is set in a metallic crystal, and carries over to other materials less well. On such scales r²SCAN's binding energies of gases were off from measurements by -0.1 to +0.1 eV for Sn, -1.2 to -0.3 eV for Ti, -1.1 to -0.3 eV for Cr, +0.3 to +0.4 eV for Fe and +0.2 to +0.9 eV for Co (at most 0.3%), and no other element was tested. A distance between such a line and another element's has that error too, and shifts between like compounds should be surer. On the molecules by which we chose the PAW files, r²SCAN's shifts differed on average from those of all-electron PySCF, whose whole core relaxes, by 0.19 eV for Ta (6%; 3 molecules; 0.07 eV in the final-state part alone), 0.04 eV for N (1%; 8 molecules; 0.02 eV in the final-state part alone), 0.05 eV for C (1%; 10 molecules; 0.03 eV in the final-state part alone) and 0.18 eV for Si (7%; 6 molecules; 0.11 eV in the final-state part alone). In tests on a few insulators and semiconductors, a line moved by 0.03 eV on average and 0.16 at most with the holes twice as far apart, at the same coverage (21 holes, in PBEsol); by 0.03 eV on average and 0.10 at most with a thicker slab (9 holes, in PBEsol); by 0.01 eV on average and 0.08 at most with a finer k-mesh (15 holes, in PBEsol); by 0.03 eV on average and 0.13 at most with a cutoff of 600 eV and exact projectors (9 holes, in r²SCAN). Between our thin slabs of one compound, the distance of the substrate's own lines from each other varies by up to about 0.4 eV (0.7 in SrTiO₃). No shift of a surface species from a free molecule was checked against measurements, and such a one also has the error of the face's vacuum level. The lines are for this coverage, and include the field of the species in the other cells. In three PBEsol tests outside metals, a quarter of the coverage moved a line by 0.14 to 0.37 eV, or 14 to 27% of the species' change to the vacuum level. A line also depends on its structure: bonds 0.02 Å shorter moved one molecule's Hf 4f by 0.22 eV.", "substrate": {"about": "Its own lines are of a hole on one atom near the clean slab's middle, which is only 4 Å under its outermost atoms, moved by their initial-state shifts to the mean of that element's atoms there.", "binding_energy_eV": {"Si 2p3/2": {"r²SCAN": 104.67, "HSE06": 104.68, "PBEsol": 104.55}, "N 1s": {"r²SCAN": 400.42, "HSE06": 400.44, "PBEsol": 400.55}}, "standard_deviation_of_those_atoms'_levels_in_r²SCAN_eV": {"Si": 0.05, "N": 0.1}, "electronic_permittivity_in_the_slab's_middle_in_r²SCAN": 4.0, "change_of_the_vacuum_level_from_the_clean_face's_in_r²SCAN_eV": 0.03}, "lines": [{"line": "Ta 4f7/2", "atom": "Ta1", "which_is": "Ta in C12H29N3Ta, bonded to 3 N, and to N of the surface", "atoms_like_it_with_itself": 1, "bond_lengths_ang": {"N": [1.8, 1.99, 1.99], "surface N": [2.02]}, "height_over_the_clean_face's_outermost_heavy_atom_ang": 2.0, "binding_energy_eV": {"r²SCAN": 28.27, "HSE06": 28.16, "PBEsol": 27.85}, "shifts": [{"from": "free Ta(NtBu)(NEt2)3's Ta bonded to 4 N", "eV": {"r²SCAN": -0.57, "HSE06": -0.56, "PBEsol": -0.6}, "initial-state_part_in_r²SCAN_eV": 0.18, "final-state_part_in_r²SCAN_eV": -0.75}], "in_r²SCAN": {"bader_charge_without_and_with_the_hole_e": [2.44, 2.2], "species'_gain_of_bader_electrons_with_the_hole": 0.31, "correction_for_the_hole's_images_already_included_eV": 2.49}}, {"line": "N 1s", "atom": "N2", "which_is": "N in C12H29N3Ta, bonded to 2 C and Ta", "atoms_like_it_with_itself": 2, "bond_lengths_ang": {"C": [1.46, 1.46], "Ta": [1.99]}, "height_over_the_clean_face's_outermost_heavy_atom_ang": 2.5, "binding_energy_eV": {"r²SCAN": 402.02, "HSE06": 402.08, "PBEsol": 402.17}, "shifts": [{"from": "the substrate's own line", "eV": {"r²SCAN": 1.6, "HSE06": 1.64, "PBEsol": 1.62}, "initial-state_part_in_r²SCAN_eV": 1.52, "final-state_part_in_r²SCAN_eV": 0.08}, {"from": "free Ta(NtBu)(NEt2)3's N bonded to 2 C and Ta", "eV": {"r²SCAN": -0.79, "HSE06": -0.78, "PBEsol": -0.82}, "initial-state_part_in_r²SCAN_eV": -0.03, "final-state_part_in_r²SCAN_eV": -0.76}], "in_r²SCAN": {"bader_charge_without_and_with_the_hole_e": [-1.29, -1.19], "species'_gain_of_bader_electrons_with_the_hole": 0.15, "range_of_the_like_atoms'_initial-state_shifts_from_this_one_eV": [0.0, 0.1], "correction_for_the_hole's_images_already_included_eV": 2.5}}, {"line": "C 1s", "atom": "C3", "which_is": "C in C12H29N3Ta, bonded to 2 H, N and C", "atoms_like_it_with_itself": 4, "bond_lengths_ang": {"H": [1.1, 1.1], "N": [1.46], "C": [1.52]}, "height_over_the_clean_face's_outermost_heavy_atom_ang": 3.2, "binding_energy_eV": {"r²SCAN": 290.0, "HSE06": 290.04, "PBEsol": 289.99}, "shifts": [{"from": "free Ta(NtBu)(NEt2)3's C bonded to 2 H, N and C (the mean of 6 such atoms, at 290.82 eV in r²SCAN, which lie from 290.63 to 291.03)", "eV": {"r²SCAN": -0.82, "HSE06": -0.82, "PBEsol": -0.84}, "initial-state_part_in_r²SCAN_eV": -0.1, "final-state_part_in_r²SCAN_eV": -0.72}], "in_r²SCAN": {"bader_charge_without_and_with_the_hole_e": [0.42, -0.74], "species'_gain_of_bader_electrons_with_the_hole": 0.11, "range_of_the_like_atoms'_initial-state_shifts_from_this_one_eV": [-0.08, 0.16], "correction_for_the_hole's_images_already_included_eV": 2.54}}, {"line": "N 1s", "atom": "N4", "which_is": "N in C12H29N3Ta, bonded to C and Ta", "atoms_like_it_with_itself": 1, "bond_lengths_ang": {"C": [1.45], "Ta": [1.8]}, "height_over_the_clean_face's_outermost_heavy_atom_ang": 2.6, "binding_energy_eV": {"r²SCAN": 400.78, "HSE06": 400.83, "PBEsol": 400.99}, "shifts": [{"from": "the substrate's own line", "eV": {"r²SCAN": 0.36, "HSE06": 0.39, "PBEsol": 0.43}, "initial-state_part_in_r²SCAN_eV": 0.74, "final-state_part_in_r²SCAN_eV": -0.38}, {"from": "free Ta(NtBu)(NEt2)3's N bonded to C and Ta", "eV": {"r²SCAN": -0.78, "HSE06": -0.79, "PBEsol": -0.8}, "initial-state_part_in_r²SCAN_eV": 0.01, "final-state_part_in_r²SCAN_eV": -0.79}], "in_r²SCAN": {"bader_charge_without_and_with_the_hole_e": [-1.3, -1.16], "species'_gain_of_bader_electrons_with_the_hole": 0.19, "correction_for_the_hole's_images_already_included_eV": 2.5}}, {"line": "C 1s", "atom": "C5", "which_is": "C in C12H29N3Ta, bonded to N and 3 C", "atoms_like_it_with_itself": 1, "bond_lengths_ang": {"N": [1.45], "C": [1.53, 1.54, 1.54]}, "height_over_the_clean_face's_outermost_heavy_atom_ang": 3.3, "binding_energy_eV": {"r²SCAN": 290.12, "HSE06": 290.2, "PBEsol": 290.22}, "shifts": [{"from": "free Ta(NtBu)(NEt2)3's C bonded to N and 3 C", "eV": {"r²SCAN": -0.69, "HSE06": -0.69, "PBEsol": -0.72}, "initial-state_part_in_r²SCAN_eV": 0.04, "final-state_part_in_r²SCAN_eV": -0.73}], "in_r²SCAN": {"bader_charge_without_and_with_the_hole_e": [0.48, -0.64], "species'_gain_of_bader_electrons_with_the_hole": 0.12, "correction_for_the_hole's_images_already_included_eV": 2.57}}, {"line": "C 1s", "atom": "C6", "which_is": "C in C12H29N3Ta, bonded to 3 H and C", "atoms_like_it_with_itself": 7, "bond_lengths_ang": {"H": [1.09, 1.09, 1.09], "C": [1.52]}, "height_over_the_clean_face's_outermost_heavy_atom_ang": 2.8, "binding_energy_eV": {"r²SCAN": 289.0, "HSE06": 289.03, "PBEsol": 288.99}, "shifts": [{"from": "free Ta(NtBu)(NEt2)3's C bonded to 3 H and C (the mean of 6 such atoms, at 290.05 eV in r²SCAN, which lie from 289.90 to 290.23)", "eV": {"PBEsol": -1.07}, "initial-state_part_in_r²SCAN_eV": -0.2, "final-state_part_in_r²SCAN_eV": -0.84}], "in_r²SCAN": {"bader_charge_without_and_with_the_hole_e": [0.01, -1.11], "species'_gain_of_bader_electrons_with_the_hole": 0.1, "range_of_the_like_atoms'_initial-state_shifts_from_this_one_eV": [-0.14, 0.21], "correction_for_the_hole's_images_already_included_eV": 2.51}}, {"line": "N 1s", "atom": "N7", "which_is": "surface N bonded to H and Si, and to Ta of the species", "atoms_like_it_with_itself": 1, "bond_lengths_ang": {"H": [1.03], "Si": [1.73], "species Ta": [2.02]}, "hydrogen_bonds": ["accepted from N, 2.40 Å from the H", "donated to N, 2.06 Å from the H"], "height_over_the_clean_face's_outermost_heavy_atom_ang": 0.1, "binding_energy_eV": {"r²SCAN": 400.81, "HSE06": 400.87, "PBEsol": 400.91}, "shifts": [{"from": "the substrate's own line", "eV": {"r²SCAN": 0.39, "HSE06": 0.43, "PBEsol": 0.36}, "initial-state_part_in_r²SCAN_eV": 0.49, "final-state_part_in_r²SCAN_eV": -0.1}], "in_r²SCAN": {"bader_charge_without_and_with_the_hole_e": [-1.78, -1.47], "correction_for_the_hole's_images_already_included_eV": 2.32}}], "agreement_of_the_functionals": {"shifts_whose_sign_they_agree_on": 9, "shifts_whose_sign_they_disagree_on": 0, "their_mean_span": "0.04 eV, or 5% of the shifts' mean size"}, "clean_face's_top_atoms'_binding_energies_in_r²SCAN_eV": ["N bonded to 2 H and Si, 0.0 Å deep: 402.16", "N bonded to H and 2 Si, 1.5 Å deep: 400.95", "N bonded to 3 Si, 1.2 Å deep: 400.59", "N bonded to 3 Si, 2.9 Å deep: 400.64"], "structure": {"about": "In Å, with z along the outward normal. The atoms with lines are numbered, and the rest of the species and the slab's nearest atoms follow.", "cell_ang": [[13.158, 0.0, 0.0], [-6.579, 11.395, 0.0], [0.0, 0.0, 26.0]], "atoms": ["Ta1 0.00 0.00 0.00", "N2 1.87 -0.53 0.44", "C3 2.98 0.05 1.18", "N4 -0.23 1.70 0.54", "C5 -0.46 2.89 1.32", "C6 3.29 1.48 0.80", "N7 -0.33 -0.42 -1.94", "C -1.97 3.11 1.51", "C 0.13 4.13 0.65", "C 0.18 2.73 2.71", "H -2.48 3.27 0.56", "H -2.15 3.98 2.14", "H -2.43 2.24 1.99", "H -0.11 5.03 1.23", "H -0.27 4.26 -0.36", "H 1.22 4.06 0.57", "H 1.26 2.57 2.62", "H -0.24 1.87 3.23", "H 0.02 3.62 3.32", "C -1.15 -1.38 3.64", "C -1.77 -0.67 2.44", "N -1.22 -1.08 1.15", "C -1.46 -2.49 0.82", "C -2.94 -2.87 0.80", "H -0.07 -1.21 3.66", "H -1.34 -2.45 3.62", "H -1.58 -0.98 4.56", "H -1.60 0.40 2.53", "H -2.86 -0.81 2.45", "H -0.92 -3.16 1.51", "H -1.05 -2.68 -0.18", "H -3.39 -2.75 1.79", "H -3.06 -3.92 0.51", "H -3.49 -2.25 0.09", "C 2.04 -1.95 0.15", "C 2.13 -2.83 1.39", "H 4.06 1.90 1.45", "H 2.39 2.10 0.89", "H 3.63 1.55 -0.23", "H 2.80 -0.01 2.26", "H 3.88 -0.57 0.99", "H 1.19 -2.30 -0.47", "H 2.92 -2.09 -0.49", "H 2.19 -3.89 1.11", "H 3.02 -2.60 1.98", "H 1.26 -2.69 2.03", "H -0.40 -1.44 -2.10", "Si -0.79 0.37 -3.41", "H -1.69 2.76 -1.24", "H 3.72 0.15 -1.89", "H 1.50 2.76 -1.21", "H -1.70 -4.67 -1.20", "H -5.06 -0.99 -1.18", "H 1.87 -0.02 -2.80", "H 4.92 -0.76 -1.18", "H -2.84 -3.65 -1.87", "H 2.96 3.25 -1.85", "H -0.52 6.17 -1.87", "H -2.79 3.92 -1.78", "H 3.77 -2.56 -2.83", "H 0.66 -3.06 -2.86", "H 1.60 -4.90 -1.18", "H -3.61 -0.51 -1.85", "N -2.16 3.17 -2.04", "N 4.41 -0.57 -2.03", "H 0.59 4.62 -2.83", "H 3.00 -4.34 -1.90", "N -2.18 -4.40 -2.04", "N -0.13 1.95 -3.31", "N -4.58 -0.72 -2.02"]}, "run_times": ["the ground state of a slab in VASP, in PBEsol and then r²SCAN and then HSE06, with its answer to a field (203 atoms): 2,353 s on 16 vCPUs (AMD EPYC).", "a core hole of a slab in VASP, in PBEsol and then r²SCAN and then HSE06, 7 runs (203 atoms): 1,044 to 1,686 s each on 16 vCPUs (AMD EPYC, Intel Xeon)."]}